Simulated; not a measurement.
{"formula": "Mg6Ni2Rh", "space_group": "Immm", "property": "Bader charges", "method": {"name": "r²SCAN, with Bader's analysis of the density", "program": "our DFT code", "known_error": "In our tests on over 100 crystals, our DFT code's and VASP's mean charges of an element differed by 0.01 e in the median, and by about 0.3 e at most, in perchlorates, where our DFT code's match a calculation with all the electrons."}, "notes": ["Sites are numbered by element in the order of the structure's list, and are given only where an element's atoms differ by 0.05 e or more.", "A Bader charge is not an oxidation state: in a salt it's usually smaller, and in an alloy it also counts how the atoms share the space.", "Our own script averages the atoms' charges, and gives any maximum of the density on a bond between two like atoms of a non-metal or metalloid to those atoms.", "Electrons between the atoms, as in an electride, count as an atom's unless the density has a maximum there."], "structure": {"cell": {"a": 8.205, "b": 8.411, "c": 8.827}, "sites": [["Mg", "8l", 0, 0.2144, 0.1689], ["Mg", "8m", 0.3053, 0, 0.2464], ["Mg", "8n", 0.3176, 0.2751, 0], ["Ni", "4e", 0.146, 0, 0], ["Ni", "4i", 0, 0, 0.3713], ["Rh", "2b", 0, 0.5, 0.5], ["Rh", "2d", 0.5, 0, 0.5]], "relaxed_in": "r²SCAN", "starting_structure": "a calculated one from the Alexandria database"}, "values": {"mean_charges_e": {"Mg": 1.44, "Ni": -2.45, "Rh": -3.75}, "charges_of_unlike_sites_e": {"Ni1": -2.36, "Ni2": -2.54, "Rh1": -2.84, "Rh2": -4.65}, "mean_basin_volumes_Å3": {"Mg": 7.2, "Ni": 31.3, "Rh": 46.3}}, "ground_state": {"method": "r²SCAN", "program": "our DFT code", "energy_above_hull_meV_per_atom": 41, "magnetic_order": "none"}, "run_times": {"this_property": ["Our DFT code, r²SCAN single point with Bader charges (18 atoms, 288 k-points): 19 s on 16 vCPUs (Intel Xeon)."]}}